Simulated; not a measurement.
{"formula": "ZrTiTa2", "space_group": "F-43m", "property": "magnetic ground state among collinear orders", "method": {"name": "r²SCAN", "program": "dft", "known_error": "On metals with no moment on V to Ni or in an f shell in our tests, it told rightly whether a magnet has a net moment or is an antiferromagnet in 4 of 7, gave moments to 7 of 18 that have no magnetic order, and made weak magnets' moments several times too large. Its competing phases and elements may have used any of our builds. Put on one zero, their energies agreed within 0.13 meV per atom in nine of ten, but about one magnetic run in fifty ended in another state."}, "notes": ["The moments are spins alone, and a site's is that within a sphere whose radius is about 0.4 of its atom's shortest bond.", "A label such as Ta1 counts that element's sites, in the structure's order.", "The values with spin–orbit coupling rest on a further run, with no atom moved and the spins started along c. All the others leave it out.", "The polarisation is averaged over about 0.1 eV.", "r²SCAN can give a metal moments that are too large, or that the real one lacks, and can choose the wrong order."], "caution": "Some of these results are doubtful; see the notes after them.", "values": {"magnetic_order": "ferromagnetic", "kind_of_order_is_decided_in_this_method": true, "net_moment_μB_per_formula_unit": 1.4, "magnetisation_T": 0.21, "site_moments_μB": {"Zr": 0.17, "Ti": 1.14, "Ta1": 0.17, "Ta2": -0.45}, "spin_polarisation_at_fermi_level_percent": 17, "with_spin_orbit": {"sizes_of_spin_moments_μB": {"Zr": 0.17, "Ti": 1.12, "Ta": {"from": 0.17, "to": 0.44}}, "net_spin_moment_μB_per_formula_unit": 1.38}, "without_it_on_the_same_k_points": {"sizes_of_spin_moments_μB": {"Zr": 0.17, "Ti": 1.14, "Ta": {"from": 0.18, "to": 0.45}}, "net_spin_moment_μB_per_formula_unit": 1.41}, "list_of_orders": [{"order": "parallel spins", "energy_meV_per_magnetic_atom": 0}, {"order": "spins opposed in 5/6 of the Ta2–Ti pairs at 3.37 Å and 1/3 of the Ti–Ti pairs at 4.76 Å (0.3 μB on Ta)", "energy_meV_per_magnetic_atom": 45}, {"order": "spins opposed in 2/3 of the Ta2–Ti pairs at 3.37 Å and 2/3 of the Ti–Ti pairs at 4.76 Å (0.8 μB on Ti and 0.2 μB on Ta)", "energy_meV_per_magnetic_atom": 71}]}, "structure": {"cell": {"a": 6.735}, "sites": [["Zr", "4a", 0, 0, 0], ["Ti", "4c", 0.25, 0.25, 0.25], ["Ta", "4b", 0.5, 0.5, 0.5], ["Ta", "4d", 0.75, 0.75, 0.75]], "relaxed_in": "r²SCAN", "starting_structure": "a calculated one from the Open Quantum Materials Database"}, "ground_state": {"method": "r²SCAN", "program": "dft", "energy_above_hull_meV_per_atom": 114}, "notes_on_the_results": {"notes": ["By their coarse meshes of k-points, the list's energies can be several meV off.", "The opposed moments on Ta are too small to count in the order's name, and over 0.5 μB they would make it ferrimagnetic.", "This is the lowest state found from nine collinear starts. The list's distances and energies, per Ti, are from rougher runs with fewer k-points, on the structure relaxed from parallel spins. With the two compared states relaxed and with the full k-points, the best other state of short period (spins opposed in 2/3 of the Ta2–Ti pairs at 3.37 Å and 2/3 of Ti–Ti at 4.76 Å) lies 73 meV per Ti higher. An order that turns over less often, as with two layers up and two down, or unevenly, as with one spin in four, lies closer to parallel spins, at +43 meV per Ti with the full k-points, but isn't counted as the best other state. The list leaves out further states, from +94 up."]}}